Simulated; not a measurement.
{"material": "amorphous Mg₀.₈Si₀.₂O₁.₂ on monolayer MoSe₂", "family": "amorphous insulators on monolayer channels", "design": {"channel": "MoSe2", "host": "Mg", "guest": "Si", "share": 0.2, "nitrogen": 0}, "what": "one cell of amorphous Mg₀.₈Si₀.₂O₁.₂", "formula": "Mg48O72Si12", "method": "Quenched from the melt with the learned potential PET-MAD, which also gave the vibrations, and relaxed with its cell in r²SCAN (our DFT code). The gap with vibrations is from one snapshot, so its difference from the gap at rest is noisy. A gap is at Γ. It passes over one filled level for every 20 anions, and up to as many empty ones that are spread over fewer than ten atoms. The optical permittivity is from r²SCAN in VASP.", "check_against_measurements": {"summary": "This method failed its check, against 20 barriers for holes by photoemission on MoS₂ and WS₂ of one or more layers. A change of insulator was 1.31 eV off (root mean square), where 0.5 was allowed and predicting no change gives 1.28. The values were 1.0 eV off, and the worst, one each of TiO₂ and ZnO, 2.5 eV. Three changes of channel on silica were 0.95 eV off, against 0.57. Six conduction edges by internal photoemission were from 0.4 eV too low to 1.4 eV too high. These figures are from before hydrogen was tethered to the anions in the melt. The channel's gap, which the barrier for electrons subtracts, is unchecked, as are the density, the permittivity and the bonds.", "properties": {}}, "caveats": ["By our own rule, a cell is partly crystallised if its cations' strongest Bragg peak is over half a perfect crystal's. Glassy ones have 0.15 to 0.4 of it, and some lie between.", "The hybrid's gaps of these glasses can miss those of real films by about 2 eV either way. Silica's is 9.9 eV against a measured 8.9 (Afanas'ev and Stesmans, 2000)."], "quench_ps": 15.0, "partly_crystallised": false, "density_g_cm3": 2.769, "optical_permittivity_zz": 2.629, "gap_ev": {"r2scan": 3.841, "hse06": 4.886, "dielectric_dependent_pbe0": 6.877, "dielectric_dependent_pbe0_with_vibrations": 6.729}, "cations": {"Mg": {"anions_around": 4.667, "median_bond_angstrom": 2.03}, "Si": {"anions_around": 4.0, "median_bond_angstrom": 1.635}}, "largest_force_left_ev_angstrom": 0.06, "structure_from_learned_potential": {"lattice_angstrom": [[11.688, 0.0, 0.0], [0.0, 11.688, 0.0], [0.0, 0.0, 11.688]], "sites_fractional": [["O", 0.1271, 0.7026, 0.3652], ["O", 0.6806, 0.2961, 0.1946], ["O", 0.7782, 0.8889, 0.3652], ["Mg", 0.2003, 0.8518, 0.8125], ["Mg", 0.0758, 0.3361, 0.9751], ["Si", 0.6524, 0.9392, 0.3197], ["O", 0.7596, 0.0156, 0.5825], ["O", 0.0777, 0.1661, 0.2843], ["Mg", 0.4966, 0.1213, 0.4412], ["O", 0.5492, 0.8562, 0.3659], ["Mg", 0.3044, 0.6515, 0.4099], ["Si", 0.1308, 0.1196, 0.8331], ["O", 0.5175, 0.9608, 0.9334], ["Mg", 0.3322, 0.2729, 0.9473], ["Si", 0.9273, 0.4342, 0.1539], ["O", 0.7037, 0.6383, 0.6988], ["Mg", 0.8761, 0.9568, 0.4843], ["Mg", 0.6671, 0.2428, 0.3519], ["O", 0.132, 0.7708, 0.1555], ["Mg", 0.914, 0.182, 0.3059], ["Mg", 0.3657, 0.9377, 0.6066], ["Mg", 0.8019, 0.679, 0.0723], ["O", 0.8168, 0.5167, 0.143], ["Mg", 0.1118, 0.3588, 0.2543], ["O", 0.1808, 0.2266, 0.4829], ["O", 0.1125, 0.6005, 0.9085], ["Mg", 0.0597, 0.0143, 0.6378], ["O", 0.3764, 0.3514, 0.5771], ["O", 0.5562, 0.8964, 0.6294], ["O", 0.8186, 0.2489, 0.4256], ["O", 0.95, 0.9153, 0.0238], ["O", 0.7403, 0.8115, 0.9911], ["O", 0.5609, 0.6973, 0.8494], ["O", 0.8851, 0.2485, 0.6789], ["O", 0.8201, 0.6031, 0.9252], ["Si", 0.8563, 0.3852, 0.7115], ["O", 0.4825, 0.7343, 0.0865], ["Mg", 0.2996, 0.6635, 0.6425], ["Si", 0.1609, 0.151, 0.1749], ["Mg", 0.0482, 0.5838, 0.4623], ["Si", 0.6649, 0.9755, 0.6734], ["O", 0.3334, 0.5919, 0.9665], ["Mg", 0.8438, 0.9164, 0.9003], ["Mg", 0.101, 0.4966, 0.6583], ["O", 0.8062, 0.0849, 0.937], ["O", 0.4135, 0.0945, 0.5786], ["O", 0.6226, 0.2187, 0.9751], ["O", 0.9867, 0.0827, 0.4981], ["O", 0.7148, 0.9012, 0.7814], ["Mg", 0.6707, 0.467, 0.2006], ["O", 0.4432, 0.2842, 0.813], ["Mg", 0.7784, 0.4534, 0.9722], ["Si", 0.0071, 0.7585, 0.6698], ["O", 0.2717, 0.3728, 0.3058], ["Mg", 0.5187, 0.7657, 0.515], ["Mg", 0.9622, 0.6041, 0.8488], ["O", 0.6434, 0.6319, 0.2546], ["O", 0.6238, 0.0998, 0.729], ["Mg", 0.8807, 0.4083, 0.4344], ["O", 0.2601, 0.5324, 0.7517], ["O", 0.2894, 0.148, 0.2342], ["Mg", 0.1415, 0.0768, 0.4141], ["O", 0.6606, 0.9275, 0.1806], ["O", 0.1252, 0.0484, 0.0947], ["Mg", 0.3523, 0.9835, 0.916], ["O", 0.0418, 0.4118, 0.5125], ["O", 0.8048, 0.4388, 0.5967], ["O", 0.0467, 0.5054, 0.1697], ["Mg", 0.5045, 0.6, 0.9816], ["Mg", 0.0165, 0.6629, 0.218], ["O", 0.2063, 0.9955, 0.5641], ["O", 0.2202, 0.3959, 0.9175], ["Mg", 0.4889, 0.7435, 0.2527], ["Mg", 0.7405, 0.1697, 0.0928], ["O", 0.9357, 0.3531, 0.2664], ["Si", 0.3544, 0.2743, 0.2469], ["O", 0.3528, 0.8958, 0.7666], ["Mg", 0.5539, 0.3095, 0.0899], ["O", 0.77, 0.3602, 0.824], ["Mg", 0.791, 0.7117, 0.3369], ["O", 0.6286, 0.0712, 0.3552], ["Mg", 0.8021, 0.602, 0.5664], ["Mg", 0.8354, 0.9089, 0.1537], ["Mg", 0.6346, 0.0748, 0.8943], ["O", 0.4617, 0.2551, 0.3354], ["O", 0.9888, 0.8607, 0.5755], ["O", 0.8608, 0.0901, 0.1759], ["O", 0.971, 0.4474, 0.7647], ["Si", 0.5718, 0.6139, 0.7336], ["O", 0.3309, 0.7846, 0.5209], ["O", 0.5983, 0.2394, 0.5252], ["O", 0.1286, 0.1771, 0.7052], ["Mg", 0.1075, 0.8923, 0.047], ["Mg", 0.5019, 0.2022, 0.6678], ["O", 0.6157, 0.4493, 0.3777], ["Mg", 0.5106, 0.8524, 0.7977], ["Mg", 0.1704, 0.845, 0.5055], ["O", 0.2177, 0.5557, 0.5229], ["O", 0.2559, 0.1276, 0.895], ["Si", 0.2306, 0.5336, 0.8926], ["Mg", 0.2372, 0.3823, 0.4789], ["O", 0.3944, 0.3019, 0.1146], ["Mg", 0.2648, 0.1588, 0.6015], ["O", 0.4743, 0.6539, 0.6439], ["O", 0.3183, 0.751, 0.2605], ["O", 0.9327, 0.769, 0.7866], ["O", 0.6731, 0.6637, 0.4702], ["O", 0.8784, 0.7484, 0.2003], ["O", 0.1477, 0.7589, 0.6842], ["O", 0.0922, 0.9869, 0.8069], ["O", 0.9803, 0.6318, 0.6171], ["Mg", 0.5943, 0.3495, 0.8636], ["Mg", 0.3107, 0.7341, 0.0658], ["Mg", 0.391, 0.4209, 0.7256], ["O", 0.8883, 0.584, 0.4042], ["Mg", 0.5, 0.3623, 0.4684], ["O", 0.2504, 0.8595, 0.9717], ["O", 0.6054, 0.461, 0.024], ["Si", 0.6002, 0.5869, 0.3809], ["O", 0.1486, 0.2734, 0.1102], ["O", 0.0279, 0.1848, 0.9065], ["O", 0.9191, 0.3638, 0.0319], ["O", 0.4679, 0.6257, 0.3916], ["O", 0.1677, 0.9176, 0.3433], ["Mg", 0.5898, 0.8579, 0.0448], ["Mg", 0.7406, 0.7278, 0.8387], ["O", 0.5408, 0.4859, 0.7758], ["Si", 0.1889, 0.7993, 0.2784], ["Mg", 0.962, 0.0796, 0.0393], ["Mg", 0.0298, 0.2418, 0.5604], ["Mg", 0.7571, 0.1878, 0.5687], ["Mg", 0.8658, 0.2077, 0.8459]]}, "structure_after_r2scan": {"lattice_angstrom": [[11.553, 0.017, 0.004], [0.017, 11.64, -0.092], [0.004, -0.092, 11.841]], "sites_fractional": [["O", 0.1264, 0.6997, 0.3639], ["O", 0.6819, 0.2987, 0.1914], ["O", 0.7779, 0.8866, 0.3703], ["Mg", 0.1973, 0.8527, 0.8156], ["Mg", 0.0756, 0.3362, 0.9812], ["Si", 0.6517, 0.9357, 0.3237], ["O", 0.7585, 0.0158, 0.585], ["O", 0.0763, 0.1636, 0.2863], ["Mg", 0.4974, 0.1212, 0.4433], ["O", 0.547, 0.8551, 0.3713], ["Mg", 0.3048, 0.6494, 0.4132], ["Si", 0.1318, 0.1228, 0.831], ["O", 0.5179, 0.9608, 0.9369], ["Mg", 0.3324, 0.2745, 0.9465], ["Si", 0.9246, 0.4339, 0.1529], ["O", 0.7044, 0.6385, 0.7001], ["Mg", 0.8757, 0.9551, 0.4867], ["Mg", 0.6641, 0.2435, 0.3459], ["O", 0.1378, 0.7675, 0.1575], ["Mg", 0.9103, 0.1828, 0.2973], ["Mg", 0.366, 0.937, 0.6101], ["Mg", 0.8055, 0.6817, 0.0689], ["O", 0.816, 0.5205, 0.1407], ["Mg", 0.1108, 0.3619, 0.2557], ["O", 0.1821, 0.2253, 0.4824], ["O", 0.1099, 0.6033, 0.9113], ["Mg", 0.0593, 0.0168, 0.6381], ["O", 0.3766, 0.3532, 0.5776], ["O", 0.5551, 0.895, 0.6323], ["O", 0.818, 0.2477, 0.42], ["O", 0.9539, 0.9136, 0.0206], ["O", 0.7429, 0.8161, 0.9915], ["O", 0.5611, 0.6989, 0.8508], ["O", 0.8852, 0.2485, 0.675], ["O", 0.8196, 0.6033, 0.9242], ["Si", 0.8543, 0.3857, 0.708], ["O", 0.4823, 0.733, 0.088], ["Mg", 0.2979, 0.6629, 0.6437], ["Si", 0.1611, 0.1507, 0.1781], ["Mg", 0.0469, 0.5828, 0.4613], ["Si", 0.6643, 0.9754, 0.6756], ["O", 0.334, 0.5916, 0.9626], ["Mg", 0.8506, 0.9156, 0.8952], ["Mg", 0.0999, 0.4968, 0.6542], ["O", 0.8106, 0.0859, 0.9326], ["O", 0.415, 0.0934, 0.5791], ["O", 0.6252, 0.2217, 0.9715], ["O", 0.9852, 0.0818, 0.5014], ["O", 0.7156, 0.9018, 0.7817], ["Mg", 0.6707, 0.4693, 0.2003], ["O", 0.4417, 0.2851, 0.8121], ["Mg", 0.7767, 0.4544, 0.9703], ["Si", 0.006, 0.7589, 0.6704], ["O", 0.2723, 0.3743, 0.3074], ["Mg", 0.5184, 0.7639, 0.5176], ["Mg", 0.9611, 0.6035, 0.8456], ["O", 0.6411, 0.6312, 0.2595], ["O", 0.6202, 0.0981, 0.7334], ["Mg", 0.8759, 0.4088, 0.4314], ["O", 0.2559, 0.5308, 0.7523], ["O", 0.2915, 0.149, 0.2354], ["Mg", 0.1396, 0.0749, 0.4152], ["O", 0.6584, 0.9162, 0.187], ["O", 0.1285, 0.0479, 0.096], ["Mg", 0.3514, 0.9839, 0.9187], ["O", 0.0401, 0.411, 0.5077], ["O", 0.8024, 0.4382, 0.5947], ["O", 0.0467, 0.5036, 0.166], ["Mg", 0.5049, 0.6005, 0.9802], ["Mg", 0.0174, 0.6619, 0.2182], ["O", 0.2062, 0.9953, 0.5643], ["O", 0.2178, 0.3966, 0.9193], ["Mg", 0.493, 0.7427, 0.2531], ["Mg", 0.7502, 0.1823, 0.083], ["O", 0.9326, 0.3547, 0.2639], ["Si", 0.3569, 0.2756, 0.2485], ["O", 0.3508, 0.8981, 0.7688], ["Mg", 0.5549, 0.3111, 0.087], ["O", 0.7695, 0.3609, 0.8205], ["Mg", 0.7918, 0.7128, 0.335], ["O", 0.6294, 0.0701, 0.3553], ["Mg", 0.8016, 0.6028, 0.5668], ["Mg", 0.8326, 0.9092, 0.144], ["Mg", 0.6363, 0.0732, 0.8953], ["O", 0.4653, 0.2573, 0.3364], ["O", 0.9892, 0.8601, 0.5774], ["O", 0.8595, 0.0912, 0.1673], ["O", 0.9698, 0.4497, 0.7592], ["Si", 0.5716, 0.6143, 0.7356], ["O", 0.3302, 0.7828, 0.5239], ["O", 0.5991, 0.2392, 0.5273], ["O", 0.1308, 0.18, 0.7058], ["Mg", 0.1104, 0.8899, 0.0534], ["Mg", 0.5032, 0.202, 0.6684], ["O", 0.624, 0.4471, 0.3798], ["Mg", 0.51, 0.8536, 0.7992], ["Mg", 0.1698, 0.8448, 0.5061], ["O", 0.2157, 0.556, 0.5246], ["O", 0.2566, 0.1285, 0.895], ["Si", 0.2279, 0.5339, 0.8918], ["Mg", 0.2375, 0.3815, 0.4786], ["O", 0.3952, 0.3027, 0.1176], ["Mg", 0.2652, 0.1592, 0.6003], ["O", 0.4735, 0.6536, 0.6471], ["O", 0.3224, 0.7476, 0.2676], ["O", 0.931, 0.7702, 0.7862], ["O", 0.6731, 0.6647, 0.4727], ["O", 0.8794, 0.7504, 0.1985], ["O", 0.1471, 0.7577, 0.6879], ["O", 0.0894, 0.9901, 0.8044], ["O", 0.9781, 0.6329, 0.6148], ["Mg", 0.5936, 0.3498, 0.8619], ["Mg", 0.3099, 0.732, 0.0638], ["Mg", 0.3897, 0.421, 0.7257], ["O", 0.8873, 0.584, 0.402], ["Mg", 0.5033, 0.3645, 0.4723], ["O", 0.2508, 0.8583, 0.9721], ["O", 0.6045, 0.4625, 0.023], ["Si", 0.6019, 0.5847, 0.3845], ["O", 0.1453, 0.2728, 0.1149], ["O", 0.0289, 0.188, 0.9054], ["O", 0.9133, 0.3589, 0.0336], ["O", 0.4673, 0.617, 0.3976], ["O", 0.167, 0.9153, 0.3451], ["Mg", 0.5885, 0.8576, 0.0466], ["Mg", 0.7411, 0.7295, 0.8393], ["O", 0.5406, 0.4865, 0.777], ["Si", 0.1918, 0.7961, 0.281], ["Mg", 0.9659, 0.0787, 0.0345], ["Mg", 0.028, 0.2424, 0.5557], ["Mg", 0.7598, 0.1868, 0.5608], ["Mg", 0.8669, 0.2074, 0.8399]]}, "run_times": ["r²SCAN and HSE06 on the channel in our DFT code, 2 runs (3 to 12 atoms): 10 to 58 s each on 16 vCPUs (AMD EPYC).", "melt, quench and vibrations of the glass with PET-MAD, 6 runs (132 atoms): 2,830 to 3,625 s each on 4 vCPUs (AMD EPYC).", "r²SCAN relaxation of the glass in our DFT code, 6 runs (132 atoms): 139 to 285 s each on 16 vCPUs (AMD EPYC, Intel Xeon).", "levels of the glass in our DFT code, once with HSE06 and twice with dielectric-dependent PBE0, 6 runs (132 atoms): 309 to 537 s each on 16 vCPUs (AMD EPYC, Intel Xeon).", "melt and quench of the film with PET-MAD, 16 runs (166 atoms): 2,121 to 3,254 s each on 4 vCPUs (AMD EPYC).", "relaxation of the sheet on the film with PET-MAD and D3, 16 runs (202 atoms): 334 to 892 s each on 4 vCPUs (AMD EPYC, Intel Xeon).", "r²SCAN+rVV10 relaxation of the stack in our DFT code, 16 runs (202 atoms): 70 to 158 s each on 16 vCPUs (AMD EPYC, Intel Xeon)."]}